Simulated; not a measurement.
{"film": "borophosphosilicate glass with three B and two P to 14 Si", "guest": "Cs", "charge": "+1", "method": "Plane-wave PAW DFT in our DFT code, at Γ, in fixed periodic cells with one added atom of the guest. Many starts were proposed by a learned potential, and r²SCAN found every structure here, with a cutoff of 330 eV, coarse grids and a held total spin. Energies are single points at those structures, with a free spin and the program's search for lower electronic states, in r²SCAN, r²SCAN+rVV10 and PBEsol at 570 eV, and in HSE06 and DD-PBE0 at 510 eV. (The cutoffs are smooth, and the program's warnings quote their upper ends, 10% higher.) Another method may prefer another site, spin or path than r²SCAN's. DD-PBE0 is PBE0 with 1/ε∞ of exact exchange, here 0.46. A full shell with a wide gap was tested for a magnetic state only in r²SCAN. There is no spin–orbit coupling, and no thermal or zero-point term. A cell's highest filled and lowest empty Kohn–Sham levels are given where they lie at the guest, shifted for its images, which can put them outside the gap.", "cells": "The film is modelled by 5 periodic cells, with no surface, which were chosen from 12 for a low energy and a wide gap. Each was built from chosen groups, with no dangling bond, by Wooten, Winer and Weaire's bond switching on our own rough springs, at a chosen 2.18 g/cm³, so its chemistry is assumed, and a deposited film has more defects. The learned potential PET-MAD-S 1.6 then relaxed each, with or without a brief anneal, and kept whichever of 40 or more local disturbances lowered it, and r²SCAN+rVV10 relaxed it to zero stress. This record uses 2 of them.", "check_against_measurements": "This film and charge haven't been checked. In the method's main check, which it missed, singly charged ions' barriers in SiO₂ and As₂Se₃ were about a quarter too low. Six looser comparisons were from 56% too low to 31% too high, and four disputed or doubtful measurements were missed by factors of 2 to 9.", "known_errors": "Cells' barriers scatter by a median 21% of their mean. A missed chain leaves a barrier too high, and a missed site too low. Searched twice as hard from another seed, 11 barriers under 2.8 eV moved by a mean of 7% (37% at worst). Higher ones are usually too high: 11 moved by a mean of 12% (39% at worst), mostly downwards. The RPA, at r²SCAN's structures, differed from 113 full shells' barriers by a mean of 4%, and VASP's r²SCAN from 14 barriers by 1%. In cells four times as large, 9 barriers at charge +1 moved by a mean of 1.4%, and 3 other saddles weren't found again. Real films have rarer and deeper traps, and other defects, than a few small cells do.", "film_alone": {"atoms_in_a_cell": {"Si": 28, "B": 6, "P": 4, "O": 75}, "density_g_per_cm3": 2.26, "r²SCAN_permittivity_at_Γ_as_a_median_of_three_cells": {"static": 3.95, "optical": 2.19}, "gap_at_Γ_eV": {"r²SCAN": 5.89, "r²SCAN+rVV10": 5.76, "PBEsol": 5.25, "HSE06": 7.01, "DD-PBE0": 9.91}}, "definitions": "A cell's barrier is the highest top on the lowest chain of hops found that takes the guest from its lowest site to a site at least 10 Å away, and counts from the lowest site. The search, in r²SCAN, pulled the guest from the low sites in many directions, ran elastic bands between some of them, converged the saddles that mattered, and relaxed to both sides of each. The other methods were run only at the first site and r²SCAN's one or two highest tops, so they can miss their own highest. It's that atom's own barrier, with no field and no other defect. The charge is the whole cell's, and the barrier has no correction for its images. The film's strain energy is that of its atoms as they stand, with the guest taken away, over the untouched film. Its lasting change compares the last site with the first, each emptied and relaxed. Two of the film's atoms count as bonded up to 0.33 Å over their covalent radii's sum, unless both are Si, Ge, B or P and they share two or more N, O or C neighbours. A bond is listed as broken or made only if their distance also changes by over 0.5 Å, and a metal's contacts with metals, Si or Ge aren't listed.", "this_charge's_mean_energy_over_the_stablest_at_mid-gap_eV": {"r²SCAN": 0.0, "HSE06": 0.0}, "mean_barrier_eV": {"r²SCAN": 2.02, "r²SCAN+rVV10": 1.98, "PBEsol": 1.77, "HSE06": 2.08, "DD-PBE0": 2.13}, "methods_spread_percent_of_r²SCAN's": 18, "methods_agree_on_the_cells'_order": true, "rates": {"about": "log₁₀ of the rate a second of such a move, from each method's mean barrier, with an assumed prefactor of 10¹³ a second, no field, and the film and the charge unchanged. An error of 0.2 eV is 1.5 powers of ten at 400 °C.", "100 °C": {"r²SCAN": -14.3, "r²SCAN+rVV10": -13.7, "PBEsol": -10.9, "HSE06": -15.1, "DD-PBE0": -15.8, "r²SCAN's_slowest_and_fastest_cells": [-19.1, -9.4]}, "400 °C": {"r²SCAN": -2.1, "r²SCAN+rVV10": -1.8, "PBEsol": -0.3, "HSE06": -2.6, "DD-PBE0": -2.9, "r²SCAN's_slowest_and_fastest_cells": [-4.8, 0.6]}}, "by_cell": {"cell 1": {"search": "119 pulls and 4 bands met 28 sites and 14 converged saddles, in 5,871 force calls, of which the last 3,960 gained little or nothing.", "barrier_eV": {"r²SCAN": 1.66, "r²SCAN+rVV10": 1.63, "PBEsol": 1.47, "HSE06": 1.72, "DD-PBE0": 1.75}, "r²SCAN": {"lowest_site": {"film's_bonds_changed": "none", "neighbours_Å": "O 2.82, O 2.90, O 2.97, O 2.99, O 3.20, O 3.34, O 3.35, O 3.35, O 3.57", "guest's_Bader_charge_e": 0.92, "cell's_moment_μB": 0, "film's_strain_energy_eV": 0.47, "atoms_within_3.6_Å_of_the_guest_xyz": "O 1.05 -2.61 -0.13; O -0.81 1.26 -2.49; O 0.74 2.14 1.92; O -1.61 -1.76 -1.79; O -1.63 2.53 1.09; O 3.20 0.57 -0.78; O 1.67 2.41 -1.60; O 2.03 0.14 2.66; O -2.78 -2.17 0.51; Si -0.24 3.30 1.38"}, "highest_top": {"distance_from_the_lowest_site_Å": 7.3, "film's_bonds_changed_since_then": {"made": {"B–O": 1}}, "neighbours_Å": "O 2.85, O 2.97, O 2.98, O 2.98, O 3.17, O 3.25, O 3.37", "guest's_Bader_charge_e": 0.92, "cell's_moment_μB": 0, "film's_strain_energy_eV": 0.95, "atoms_within_3.6_Å_of_the_guest_xyz": "O -0.64 -2.18 1.72; O 0.74 -0.31 2.86; O -0.18 -0.06 -2.97; O -0.74 2.22 -1.85; O 2.04 2.42 0.00; Si 0.32 1.48 -2.83; B 1.63 0.72 2.71; O 1.80 1.55 -2.22; B -2.00 2.30 -1.32; O -0.39 -3.31 -0.50; Si 0.60 -1.93 2.78; B 2.73 1.93 -1.18; O 1.14 2.01 2.74"}, "hops": [{"top_eV": 0.22, "neighbours_at_the_top_Å": "O 2.76, O 2.95, O 2.96, O 2.97, O 2.98, O 3.29, O 3.40", "next_site_eV": 0.04, "neighbours_there_Å": "O 2.87, O 3.01, O 3.02, O 3.06, O 3.09, O 3.23, O 3.33, O 3.43", "guest_moves_Å": 2.2, "film's_largest_move_Å": 1.3, "lesser_sites_passed": 1}, {"top_eV": 1.54, "neighbours_at_the_top_Å": "O 2.91, O 2.92, O 2.97, O 3.00, O 3.11, O 3.14, O 3.22, O 3.26", "next_site_eV": 1.37, "neighbours_there_Å": "O 2.86, O 2.94, O 2.99, O 3.02, O 3.02, O 3.14, O 3.15, O 3.18, O 3.23, O 3.37, O 3.38", "guest_moves_Å": 3.9, "film's_largest_move_Å": 0.7}, {"top_eV": 1.6, "neighbours_at_the_top_Å": "O 2.73, O 2.87, O 2.90, O 2.97, O 3.02, O 3.17, O 3.22, O 3.31, O 3.31, O 3.38", "next_site_eV": 0.66, "neighbours_there_Å": "O 2.95, O 2.96, O 3.11, O 3.14, O 3.21, O 3.27, O 3.32, O 3.40", "guest_moves_Å": 6.1, "film's_largest_move_Å": 1.2, "lesser_sites_passed": 2}, {"top_eV": 1.0, "neighbours_at_the_top_Å": "O 2.90, O 2.97, O 2.98, O 3.07, O 3.45, O 3.62", "next_site_eV": 0.78, "neighbours_there_Å": "O 2.87, O 2.95, O 2.96, O 3.05, O 3.07, O 3.21, O 3.22, O 3.25, O 3.32, O 3.32, O 3.60", "guest_moves_Å": 2.9, "film's_largest_move_Å": 0.6}, {"top_eV": 1.08, "neighbours_at_the_top_Å": "O 2.87, O 3.01, O 3.02, O 3.07, O 3.35, O 3.43, O 3.47, O 3.56", "next_site_eV": 0.84, "neighbours_there_Å": "O 2.92, O 2.98, O 3.11, O 3.12, O 3.19, O 3.23, B 3.23, O 3.34, O 3.37, O 3.43", "guest_moves_Å": 2.7, "film's_largest_move_Å": 1.1, "lesser_sites_passed": 1}, {"top_eV": 1.66, "neighbours_at_the_top_Å": "O 2.85, O 2.97, O 2.98, O 2.98, O 3.17, O 3.25, O 3.37", "next_site_eV": 0.24, "neighbours_there_Å": "O 2.91, O 3.15, O 3.21, O 3.29, O 3.31, O 3.41, O 3.46, O 3.58, O 3.60", "guest_moves_Å": 6.6, "film's_largest_move_Å": 0.8}], "film's_bonds_changed_at_the_end": {"made": {"B–O": 1}}, "lasting_change_in_the_film_eV": 0.02}}, "cell 2": {"search": "3 paths that a learned potential proposed, 136 pulls and 5 bands met 19 sites and 11 converged saddles, in 7,033 force calls, of which the last 3,654 gained little or nothing.", "barrier_eV": {"r²SCAN": 2.38, "r²SCAN+rVV10": 2.32, "PBEsol": 2.07, "HSE06": 2.45, "DD-PBE0": 2.52}, "r²SCAN": {"lowest_site": {"film's_bonds_changed": "none", "neighbours_Å": "O 2.96, O 3.03, O 3.08, O 3.12, O 3.27, O 3.41, O 3.52, O 3.53", "guest's_Bader_charge_e": 0.93, "cell's_moment_μB": 0, "film's_strain_energy_eV": 0.47, "atoms_within_3.6_Å_of_the_guest_xyz": "O -1.12 -1.37 2.38; O -0.21 1.24 -2.75; O -1.72 2.32 -1.06; O -2.11 -0.89 -2.12; O 1.38 -2.96 -0.25; O 1.46 -1.59 2.64; O 2.07 -0.08 -2.84; O -2.19 1.02 2.57"}, "highest_top": {"distance_from_the_lowest_site_Å": 3.3, "film's_bonds_changed_since_then": "none", "neighbours_Å": "O 2.64, O 2.99, O 3.08, O 3.13, O 3.13, O 3.18, O 3.22, O 3.29, O 3.41, O 3.64", "guest's_Bader_charge_e": 0.9, "cell's_moment_μB": 0, "film's_strain_energy_eV": 1.85, "atoms_within_3.6_Å_of_the_guest_xyz": "O 1.87 -1.05 -1.55; O -0.83 1.33 2.54; O -2.30 -0.74 1.90; O 1.53 2.07 1.77; O -2.57 1.18 -1.35; O -0.04 -1.25 2.93; P 1.74 -0.13 -2.69; O 0.31 0.29 -3.19; Si -1.26 -0.17 3.01; O -2.99 -1.28 -0.53; Si -2.64 -1.94 0.88; O -1.43 -3.01 0.72; O 2.33 1.28 -2.36; Si -3.07 -0.31 -1.79; Si 0.18 2.59 2.49"}, "hops": [{"top_eV": 2.38, "neighbours_at_the_top_Å": "O 2.64, O 2.99, O 3.08, O 3.13, O 3.13, O 3.18, O 3.22, O 3.29, O 3.41, O 3.64", "next_site_eV": 1.98, "neighbours_there_Å": "O 2.77, O 2.79, O 2.92, O 2.92, O 3.15, O 3.15, O 3.18, O 3.19, O 3.21, O 3.41", "guest_moves_Å": 4.8, "film's_largest_move_Å": 0.8}, {"top_eV": 2.32, "neighbours_at_the_top_Å": "O 2.69, O 2.70, O 2.76, O 3.03, O 3.03, O 3.04, O 3.19, O 3.38, O 3.40, O 3.52", "next_site_eV": 1.13, "neighbours_there_Å": "O 2.80, O 2.90, O 2.92, O 3.17, O 3.25, O 3.28, O 3.35, O 3.36, O 3.51, O 3.62, O 3.63, O 3.63", "guest_moves_Å": 8.1, "film's_largest_move_Å": 1.4, "lesser_sites_passed": 3}], "film's_bonds_changed_at_the_end": "none", "lasting_change_in_the_film_eV": -0.11}}}, "run_times": ["further relaxations at one charge, in r²SCAN at the searches' cutoff, in our DFT code, 2 runs (114 atoms): 77 to 92 s each on one H100.", "a stretch of the search for hops, in r²SCAN at the searches' cutoff, in our DFT code, 3 runs (114 atoms): 297 to 579 s each on one H100.", "single points in r²SCAN, with the search for lower states, in our DFT code, 7 runs (113 to 114 atoms): 115 to 329 s each on 8 vCPUs (AMD EPYC 9755).", "single points in r²SCAN, then r²SCAN+rVV10, then PBEsol, with the search for lower states, in our DFT code, 6 runs (114 atoms): 75 to 95 s each on 8 vCPUs (AMD EPYC 9755).", "single points in HSE06, then DD-PBE0, with the search for lower states, in our DFT code, 6 runs (114 atoms): 15 to 16 s each on one H100.", "relaxations of the film with the guest taken out, in r²SCAN at the searches' cutoff, in our DFT code, 2 runs (113 atoms): 286 to 304 s each on 4 vCPUs (AMD EPYC 9755).", "searches for saddles and their ends with a learned potential, and not DFT, 2 runs (114 atoms): 59 to 68 s each on one shared H100.", "saddles from proposed paths, in r²SCAN at the searches' cutoff, in our DFT code (114 atoms): 55 s on one H100."]}